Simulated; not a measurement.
{"formula": "AgZnInSe3", "space_group": "Cm", "property": "point defect", "of": {"defect": "Sr on Ag's site"}, "method": {"name": "r²SCAN+rVV10 supercell at one k-point, searched from several starting structures in PBEsol, corrected for its size, and set against HSE06's band edges", "program": "VASP 6.6.1, with our DFT code for the band edges and the permittivity, and pydefect 0.10.1 for the correction", "known_error": "Twenty donors' levels were 0.15 eV from measured ones on average, but the seven deeper than 0.1 eV were 0.4 off and the worst 1.4; formation energies were 0.5 eV off for Schottky and Frenkel pairs, nearly all in halides, and a like calculation of neutral oxygen vacancies was 0.8 eV off."}, "notes": ["Charges from +1 to −1 were calculated, in a supercell of 48 atoms whose images lie 10.2 Å apart. There, at one mean-value k-point, away from Γ, VASP relaxed twelve defect structures with PBEsol, and then, with r²SCAN+rVV10, the best at each charge that the defect held. A relaxation stops, often at its first step in the second functional, once it is predicted to gain under 4 meV more in the first or 8 meV in the second, and that gain is counted. One that runs out of steps may have up to 50 meV left. The size correction (after Kumagai and Oba) uses a static permittivity of 9.7 to 10.5 by axis, from our DFT code's perturbation theory with r²SCAN. That functional gives this crystal a direct gap of only 0.42 eV, so the permittivity is a rough one, from a coarse k-mesh that avoids the points of high symmetry.", "Only the nearest neighbours are listed, so longer bonds may be left out.", "The remaining notes are on the crystal's structure and ground state.", "r²SCAN+rVV10 puts Cu's and Ag's filled d levels too high, so such a compound's gap is typically 0.6 to 1.1 eV too narrow, and can close."], "caution": "Some of these results are doubtful; see the notes after them.", "structure": {"cell": {"a": 13.861, "b": 4.132, "c": 5.985, "beta": 115.6}, "sites": [["Ag", "2a", 0, 0, 0], ["Zn", "2a", 0.3405, 0, 0.3465], ["In", "2a", 0.6696, 0, 0.6629], ["Se", "2a", 0.1792, 0, 0.9424], ["Se", "2a", 0.496, 0, 0.2661], ["Se", "2a", 0.8344, 0, 0.5642]], "relaxed_in": "r²SCAN+rVV10", "starting_structure": "a calculated one, made by putting other elements into a structure from the Materials Project or the Crystallography Open Database and relaxing it with the learned potential PET-OMat"}, "values": {"host_band_gap_eV": 0.95, "stable_charges": [1, 0], "transition_levels": [{"charges": "+1/0", "above_valence_band_eV": 0.94, "below_conduction_band_eV": 0.01, "kind": "shallow donor"}], "formation_energy_with_fermi_level_at_valence_band_top_eV": {"+1": 0.98, "0": 1.92}, "formation_energy_with_fermi_level_in_mid_gap_eV": 1.46, "growth_for_these_energies": {"favours_the_defect": "most", "chemical_potentials_from_elements_at_0_K_eV": {"Sr": -4.45, "Ag": 0.0}, "in_equilibrium_with": ["the phases into which the crystal would decompose, in its place", "elemental Ag", "solid AgInSe₂ from the Materials Project", "solid SrIn₂Se₄ from the Materials Project"]}}, "ground_state": {"method": "r²SCAN+rVV10", "program": "our DFT code", "energy_above_hull_meV_per_atom": 18, "magnetic_order": "none"}, "notes_on_the_results": {"notes": ["Aligned by the mean electrostatic potential, HSE06's valence-band top lies 0.36 eV below r²SCAN+rVV10's, and its conduction-band bottom 0.24 eV above r²SCAN+rVV10's, whose gap is 0.35 eV with the supercell's settings. Unless it is said below, a deep level stays put while those edges move, so its depth changes by that edge's shift.", "The level (+1/0) is shallow: no deeper state of its electron was found by a search that began in PBEsol, and a hydrogen-like model with a calculated band mass of 0.1 free-electron masses binds it by roughly 0.014 eV.", "At a charge of +1, it has 4 Se at 2.88 to 2.91 Å, where Ag had 4 Se at 2.62 to 2.65 Å.", "These energies put the crystal 18 meV per atom above its competing phases of other formulas, which is within the functional's error, so it is taken as level with them, which narrows the chemical potentials' range or fixes them.", "With the Fermi level at the valence-band top, the formation energy is 3.90 eV at a charge of −1. By these runs that charge is never stable, and in a larger cell the defect may not keep it."]}, "run_times": {"this_property": ["Our DFT code, r²SCAN single point, 2 runs (6 atoms): 14 s (64 k-points) and 22 s (243 k-points) on 4 vCPUs (AMD EPYC).", "Our DFT code, r²SCAN single point with band energies (6 atoms, 144 k-points, bands at 283 k-points): 15 s on 16 vCPUs (AMD EPYC).", "Our DFT code, r²SCAN single point with band energies, 2 runs (6 atoms): 9 s (135 k-points, bands at 4 k-points) and 14 s (144 k-points, bands at 10 k-points) on 4 vCPUs (AMD EPYC).", "Our DFT code, HSE06 single point with band energies (6 atoms, 135 k-points, bands at 1 k-point): 85 s on 16 vCPUs (AMD EPYC).", "Our DFT code, HSE06 single point (6 atoms, 135 k-points): 72 s on 16 vCPUs (AMD EPYC).", "Our DFT code, r²SCAN DFPT permittivity and Born charges with their ground state (6 atoms, 48 k-points): 2.8 min on 4 vCPUs (AMD EPYC).", "Our DFT code, r²SCAN DFPT Γ-point phonons with their ground state (6 atoms, 48 k-points): 4.2 min on 16 vCPUs (AMD EPYC).", "pydefect, finite-size charge corrections, 14 runs: 2 to 3 s each on 4 vCPUs (AMD EPYC), summing to 37 s.", "Its runs, timed or not, include those on the perfect crystal, and any on an element, but not those behind its hull of competing phases."]}}